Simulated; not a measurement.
{"formula": "BaSiO3", "space_group": "P2_12_12_1", "property": "vacancy", "of": {"defect": "Si vacancy", "charge": 0}, "method": {"name": "r²SCAN supercell, relaxed in a fixed cell", "program": "dft", "known_error": "In 25 pure metals the vacancy's energy was 0.3 eV from the measured one on average and up to 1.1 eV off, and five vacancies other than O's in compounds with a gap were 0.2 to 1.1 eV too low; no alloy or metallic compound was checked, and of magnetic compounds only two oxides, whose O vacancies were 0.3 and 0.9 eV too high."}, "notes": ["Only the neutral defect was calculated, though in a crystal with a gap a charged one may cost less.", "The remaining notes are on the crystal's structure and ground state.", "A real form can lie above another if it is made at high pressure or temperature. DFT can also misrank two forms, as r²SCAN puts rutile above anatase, and hcp Co above bcc.", "The gap in r²SCAN is typically 20 to 30% too narrow, by our tests."], "structure": {"cell": {"a": 4.589, "b": 5.618, "c": 12.475}, "sites": [["Ba", "4a", 0.229, 0.1867, 0.1426], ["Si", "4a", 0.1759, 0.8004, 0.9266], ["O", "4a", 0.1771, 0.2794, 0.5434], ["O", "4a", 0.2408, 0.0762, 0.904], ["O", "4a", 0.2436, 0.6141, 0.8329]], "relaxed_in": "r²SCAN", "starting_structure": "a calculated one from the Materials Project"}, "values": {"formation_energy_with_its_atom_put_in_its_element_eV": null, "element_as": null, "change_of_net_moment_muB": null}, "ground_state": {"method": "r²SCAN", "program": "dft", "energy_above_hull_meV_per_atom": 15, "magnetic_order": "none"}, "notes_on_the_results": {"notes": ["Its energy isn't settled. Of the 49 atoms over 5.1 Å away, it moves 1 by more than the 0.5 Å that is allowed. The largest such move is O's 0.51 Å, so the supercell may be too small for it, or the crystal unstable. In a supercell of 80 atoms that repeats every 10.8 Å, the calculation gave 12.11 eV for the vacancy, against Si (space group Fd-3m). A lone vacancy's energy in this crystal may be very different, so nothing here counts as a value. A learned potential (PET-OMat) gave DFT its first guess. Six further starting structures for DFT had a new bond or two between the vacancy's anions. Those gave no clearly lower form.", "The remaining notes are on the crystal's structure and ground state.", "The crystal lies 15 meV per atom above another structure of this formula, one from the Materials Project in space group C2/c."]}, "run_times": {"this_property": ["The learned potential PET-OMat, relaxations of a supercell with a vacancy (79 atoms, 1 defect position): 1.9 min on 16 vCPUs (Intel Xeon).", "r²SCAN relaxation in a fixed cell, 9 runs (6 k-points): from 34 s (80 atoms, 9 steps) to 1.9 min (79 atoms, 17 steps) on 16 vCPUs (AMD EPYC), summing to 10 min.", "r²SCAN single point, 18 runs (79 atoms): from 22 s (6 k-points) to 48 s (6 k-points, spin-polarised) on 16 vCPUs (AMD EPYC), summing to 11 min.", "r²SCAN single point, 2 runs (20 atoms): 21 s (24 k-points) and 40 s (64 k-points) on 4 vCPUs (Intel Xeon).", "Together these used 6.3 vCPU-hours.", "Its runs, timed or not, include those on the perfect crystal, but not any shared ones behind its element's energy."]}}